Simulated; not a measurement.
{"material": "amorphous As₅₀Sb₂₀Te₃₀", "nominal_atomic_percent": {"As": 50.0, "Sb": 20.0, "Te": 30.0}, "how_its_cells_were_made": "A learned potential (a NEP) cooled 6 melts of about 100 atoms (starting temperature 1200 K) at 0.7 K/ps, under 0.3 GPa, and another, PET-MAD, annealed them. VASP, in r²SCAN+rVV10 without spin, then relaxed each glass's atoms and volume at 0 K. The melts were cooled under a load, which was chosen to bring six trial glasses near their measured densities. So fast a quench leaves more disorder than a real glass has, and the composition may really crystallise or unmix.", "cell": "Number 5 of 6. One cell's values scatter about the glass's.", "atoms_in_the_cell": {"As": 50, "Sb": 20, "Te": 30}, "structure": {"method": "A learned potential's quench, last relaxed in r²SCAN+rVV10 by our DFT code.", "cubic_cell_side_angstrom": 14.363, "positions_angstrom": {"As": [[2.95, 13.29, 6.74], [11.38, 2.33, 10.85], [2.89, 1.8, 11.02], [3.08, 13.19, 9.24], [10.27, 2.76, 2.79], [3.2, 13.68, 13.25], [7.69, 7.88, 13.82], [3.07, 9.82, 12.92], [11.0, 8.94, 3.91], [10.15, 5.93, 12.18], [10.26, 14.07, 13.07], [8.38, 13.98, 3.25], [6.63, 3.3, 2.81], [8.73, 1.88, 6.07], [1.64, 14.36, 0.62], [10.25, 0.86, 4.42], [12.3, 6.68, 11.18], [8.46, 7.26, 10.96], [9.35, 2.99, 9.53], [8.21, 1.77, 1.73], [3.09, 3.0, 13.19], [10.46, 0.03, 10.62], [6.48, 11.19, 6.88], [1.66, 11.18, 9.34], [9.19, 11.13, 9.5], [4.76, 1.27, 13.86], [0.94, 8.71, 13.85], [8.14, 7.63, 3.35], [6.99, 4.8, 0.87], [9.04, 5.74, 2.05], [8.86, 14.14, 7.37], [0.88, 2.01, 13.81], [5.07, 6.97, 1.93], [4.07, 1.96, 8.1], [6.53, 0.47, 4.67], [8.3, 0.7, 9.58], [6.79, 8.73, 1.61], [10.34, 3.29, 7.26], [2.23, 3.26, 9.14], [10.55, 2.21, 13.23], [6.09, 6.48, 4.21], [5.27, 1.93, 10.33], [9.06, 4.4, 4.08], [8.91, 8.32, 7.2], [13.98, 9.37, 11.77], [0.96, 11.59, 11.66], [13.14, 9.95, 4.76], [6.44, 13.68, 6.9], [10.62, 7.34, 5.7], [8.92, 10.78, 7.08]], "Sb": [[4.28, 1.96, 2.03], [12.35, 4.61, 0.52], [1.58, 12.31, 3.41], [10.31, 8.67, 9.51], [3.73, 5.62, 8.92], [1.94, 6.38, 12.88], [10.42, 7.81, 14.11], [0.1, 3.73, 6.85], [3.78, 4.38, 4.77], [13.04, 7.42, 6.87], [3.8, 9.7, 10.23], [9.58, 11.33, 4.06], [13.81, 12.96, 14.28], [7.63, 5.65, 9.02], [13.96, 14.22, 4.49], [7.43, 11.75, 0.63], [0.67, 6.73, 3.55], [4.62, 8.49, 5.27], [7.82, 2.72, 13.54], [0.11, 3.04, 1.83]], "Te": [[2.21, 10.89, 5.8], [7.66, 13.78, 12.91], [11.57, 12.28, 9.38], [7.59, 10.21, 12.64], [6.38, 10.64, 4.31], [3.98, 11.61, 0.34], [3.18, 8.7, 2.73], [4.69, 13.73, 3.14], [5.62, 3.73, 6.91], [5.86, 7.85, 8.34], [13.65, 4.69, 12.31], [13.97, 13.87, 11.52], [12.03, 5.53, 8.84], [12.49, 0.43, 1.58], [4.57, 7.67, 13.21], [12.05, 12.29, 5.42], [1.64, 7.26, 10.1], [5.83, 4.5, 10.98], [1.96, 2.22, 5.28], [12.44, 1.7, 7.4], [13.13, 7.2, 1.44], [0.45, 13.85, 7.35], [5.37, 12.2, 10.08], [2.33, 6.28, 6.35], [13.97, 10.57, 2.34], [2.15, 5.12, 1.77], [13.06, 4.78, 4.51], [11.51, 10.04, 12.52], [13.1, 9.77, 8.33], [10.17, 11.3, 1.29]]}}, "density": {"method": "The volume that VASP's r²SCAN+rVV10 gave after the learned potential's quench.", "known_error": "It was about 4% under the measured density in 32 chalcogenide glasses and films.", "g_per_cm3": 5.61}, "thermal_conductivity": {"method": "Calculated by the harmonic theory of Allen and Feldman, in r²SCAN+rVV10 without spin, by our plane-wave PAW DFT code. That relaxed the cell's atoms again at its volume, to 0.003 eV/Å, and found its force constants by perturbation theory, at 300 eV and Γ. They were interpolated to 4×4×4 wavevectors. The long-ranged forces of the Born charges are left out in this cell, where the filled and empty levels at that k-point, which may be a defect's, lie within 0.5 eV, and the levels there are smeared by 0.05 eV. A mode's diffusivity sums its couplings to the others by the heat flux, and we gave that sum's delta function a Gaussian's standard deviation of 0.34 meV, which is four spacings of the lower half of the modes. The modes have Bose–Einstein statistics, and the structure is frozen at every temperature. Anharmonicity, the long free paths of sound waves, any electrons' heat and a film's interfaces are left out.", "known_error": "It usually reads low, and it failed its check on changes. For about 35 chalcogenide glasses and films at room temperature, it gave a median of about 0.75 of the measured value, and 0.6 to 1.15 for eight in ten. Most bulk selenides read about 0.7, as did Ge₂Sb₂Te₅, the best-measured film, while one laboratory's films and two Te-rich glasses mostly read high. It followed the changes among bulk Ge–Ga–Se glasses, but among like tellurides it did worse than assuming none. Other temperatures are unchecked, and many such glasses soften or crystallise below 600 K.", "at_300_k_w_per_m_k": 0.167, "along_x_y_and_z_at_300_k_w_per_m_k": [0.164, 0.16, 0.177], "by_temperature_w_per_m_k": {"100 K": 0.155, "150 K": 0.162, "200 K": 0.165, "250 K": 0.166, "300 K": 0.167, "400 K": 0.167, "500 K": 0.168, "600 K": 0.168}}, "run_times": ["r²SCAN+rVV10 relaxation, perturbation theory and Allen–Feldman sums in our DFT code (100 atoms): 1,050 s on 16 vCPUs (AMD EPYC)."]}